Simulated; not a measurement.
{"formula": "Na3AcBi2Se6", "space_group": "C2/m", "property": "refractive index and optical absorption", "method": {"name": "r²SCAN+rVV10 by independent particles, moved to HSE06's gap, without excitons, local fields, phonons or spin–orbit coupling", "program": "dft", "known_error": "In our tests on 54 crystals with direct gaps over 1.2 eV, it missed the refractive index measured below the gap by 3% on average, while Abbe numbers were about a quarter too high, and absorption near the edge was often only half the measured."}, "notes": ["If p, d or f levels of Bi form a band edge, spin–orbit coupling mixes them, which can brighten a weak or forbidden transition, though not one that parity forbids, and can shrink the spread between polarisations.", "The onsets share the error of HSE06's gap. In our tests on 56 compounds of Tl, Pb or Bi, HSE06 without spin–orbit coupling missed the measured gap by 0.5 eV on average, and was usually too wide.", "Coordinates of k are in the reciprocal axes of the conventional cell.", "The remaining notes are on the crystal's structure and ground state.", "Without spin–orbit coupling, the gap in r²SCAN+rVV10 of a compound of Pb, Bi or Po can be far wider than the real one, as it is in PbTe and Bi₂Te₃.", "With spin–orbit coupling a gap in r²SCAN+rVV10 is usually too narrow, so it needn't be nearer the real one than the gap without."], "caution": "Some of these results are doubtful; see the notes after them.", "values": {"refractive_index_at_long_wavelengths": 2.83, "electronic_permittivity": 7.98, "refractive_index_at_589_nm": 3.19, "refractive_index_at_589_nm_by_polarisation": {"perpendicular to the ab plane": 3.03, "along b": 3.26, "along a": 3.27}, "birefringence_at_long_wavelengths": 0.159, "birefringence_at_589_nm": 0.24, "abbe_number": 5.8, "onset_of_direct_absorption_at_1_per_μm_eV": 2.87, "onset_above_band_gap_eV": 0.22, "onset_of_direct_absorption_at_10_per_μm_eV": 3.06, "direct_absorption_at_589_nm_per_μm": 0, "efficiency_of_an_ideal_solar_cell_0.5_μm_thick_by_direct_absorption_percent": 5.8}, "structure": {"cell": {"a": 7.407, "b": 12.842, "c": 7.388, "beta": 109.53}, "sites": [["Na", "2a", 0, 0, 0], ["Na", "4g", 0, 0.3323, 0], ["Bi", "4h", 0, 0.167, 0.5], ["Ac", "2d", 0, 0.5, 0.5], ["Se", "4i", 0.2354, 0, 0.7469], ["Se", "8j", 0.2454, 0.1738, 0.2562]], "relaxed_in": "r²SCAN+rVV10", "starting_structure": "a calculated one from the Alexandria database"}, "ground_state": {"method": "r²SCAN+rVV10", "program": "dft", "energy_above_hull_meV_per_atom": 1, "magnetic_order": "none"}, "notes_on_the_results": {"notes": ["Every transition is moved up by 0.29 eV, which makes the least direct gap 2.82 eV, as in HSE06. The band gap in HSE06 is 2.65 eV, and without phonons nothing is absorbed between the two.", "The transition across r²SCAN+rVV10's least direct gap, at the zone-boundary point k = (0, 0, 0.5), is forbidden or nearly so: its Kane energy 2|p|²/m is under 0.01 eV. The first transition at that point whose mean Kane energy is 1 eV or more lies 0.11 eV higher.", "Some polarisation reaches 1 per μm at 2.85 eV, and at 2.96 eV all of them do, a spread of 0.11 eV. The first polarisation lies at 43° from c and the last at 21° from a, 88° apart.", "Up to 10 eV, the mean ε₂, smoothed by 0.1 eV, has peaks of 21 at 3.8 eV and 6.5 at 7.3 eV.", "Sunlight (AM1.5G) offers 4.5 mA/cm² above the band gap of 2.65 eV, of which a film 500 nm thick on a mirror, with no reflection at its front, absorbs 2.7 by direct transitions. With only the radiative loss of a perfect absorber with that gap, a film's efficiency would be 5.8%.", "Spin–orbit coupling, which is left out, narrows the least direct gap by 0.69 eV, and may move the onsets by as much. The Abbe number would be lower, with the edge so near to blue light. A solar cell's efficiency could be far from this one."]}, "run_times": {"this_property": ["HSE06 single point with band energies (12 atoms, 3×3×3 k-mesh, bands at 10 k-points): 36 s on 32 vCPUs (Intel Xeon).", "r²SCAN+rVV10 single point with independent-particle optics, 2 runs (12 atoms, 60 k-points): 77 s (1 k-point for the optics, 38 empty bands) and 21 min (72 empty bands, k·p interpolation between the k-points) on 4 vCPUs (Intel Xeon).", "Together these used 1.8 vCPU-hours."]}}